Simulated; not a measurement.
{"material": "amorphous Hf₆₆Y₂₉Al₅ oxide", "family": "amorphous high-κ oxides", "design": {"base": "Hf", "second": "Y", "second_percent": 29, "third": "Al", "third_percent": 5, "fourth": null, "fourth_percent": 0, "nitrogen": 0}, "nominal_atomic_percent": {"Al": 1.77, "Hf": 23.32, "O": 64.66, "Y": 10.25}, "method": "One cell of this glass, which learned potentials quenched from the melt and DFT then relaxed. One cell's values scatter about the glass's. Springs kept the hot anions from pairing. So fast a quench leaves more disorder than a real glass has, and the composition may really crystallise or unmix. VASP then calculated the cells in r²SCAN+rVV10 at one k-point, without spin. A cell counts as relaxed if no force is over 0.15 eV/Å. A learned potential proposes how the ions follow a strain or a field, and directions in which it slides are pinned. That can leave one cell's modulus a fifth too high. The moduli are Voigt's averages, an upper bound. Neighbours are counted within 1.32 times the cation's usual distance to its three nearest anions, and their means are over the cations. The mean bond length averages each kind of bond's median. The formation energy is from the elements' crystals and molecules, whose runs had their own cutoff and k-meshes, with no correction. The electrons' responses are plain r²SCAN's. The spectrum is of independent electrons on a finer mesh, with the empty bands raised by HSE06's shift. Tauc's line is fitted where α is 30,000 to 200,000 per cm, and no gap is given where it ends well below the cells' lowest transitions. The index is at 633 nm, from ε∞ in a finite field, with that spectrum's dispersion.", "check_against_measurements": {"summary": "Against measurements on dense films and bulk glasses of oxides and oxynitrides, this method's mean error, and its root-mean-square error in a change, were: density 1% low and 5% (45 cases); Young's modulus 18% low and 21% (29 cases); index 1% high and 3% (34 cases); dielectric constant κ 3% low and 37% (76 cases); Tauc gap 13% low and 23% (31 cases, and 1 with no value). Over amorphous materials of all sorts, they were 1% high and 2% for 50 bond lengths, and 1% high and 13% for 53 coordination numbers. No formation energy or thermal conductivity was compared.", "properties": {"density": {"bar": "met", "least_change_taken_as_resolved": "12%"}, "Young's modulus": {"bar": "missed, with an error in a change of 21% (23% among films), against a bar of 11% and 64% for predicting no change", "least_change_taken_as_resolved": "26%"}, "refractive index": {"bar": "missed, with an error in a change of 4.1% among films, against a bar of 3.5% and 19% for predicting no change", "least_change_taken_as_resolved": "7%"}, "dielectric constant κ": {"bar": "missed, with an error in a change of 37% (45% among films), against a bar of 15% and 90% for predicting no change", "least_change_taken_as_resolved": "57%"}, "Tauc gap": {"bar": "missed, with an error in a change of 23%, against a bar of 9% and 39% for predicting no change", "least_change_taken_as_resolved": "26%"}, "mean bond length": {"bar": "missed, with an error in a change of 2.7% among films, against a bar of 2% and 22% for predicting no change", "least_change_taken_as_resolved": "4%"}, "mean coordination number": {"bar": "missed, with an error in a change of 13% (15% among films), against a bar of 10% and 69% for predicting no change", "least_change_taken_as_resolved": "17%"}}}, "atoms_in_the_cell": {"Al": 2, "Hf": 23, "O": 64, "Y": 10}, "density_g_per_cm3": 8.013, "mean_coordination": 6.429, "mean_bond_length_angstrom": 2.152, "formation_energy_ev_per_atom": -3.734, "failures": ["It gave no elastic constants. They came out unstable, which this method's noise can cause."], "structure_from_the_learned_potential": {"cubic_cell_side_angstrom": 10.853, "positions_angstrom": {"Al": [[1.661, 2.864, 2.002], [8.421, 6.172, 1.488]], "Hf": [[2.237, 0.759, 4.634], [5.294, 5.605, 2.277], [8.985, 9.218, 6.839], [9.518, 2.002, 6.221], [6.756, 7.181, 4.636], [5.102, 6.453, 10.219], [4.604, 0.855, 0.329], [1.216, 0.034, 8.189], [10.013, 6.082, 6.641], [7.207, 2.435, 2.884], [2.908, 8.92, 6.024], [3.037, 3.902, 10.329], [4.28, 1.622, 7.831], [2.169, 6.911, 8.493], [10.253, 8.92, 10.172], [10.065, 3.614, 0.767], [10.768, 7.799, 3.643], [9.789, 4.535, 3.94], [8.586, 0.974, 9.222], [4.342, 5.336, 7.091], [7.225, 4.402, 6.916], [8.126, 6.408, 9.55], [1.406, 0.07, 1.157]], "O": [[6.159, 4.196, 3.412], [6.539, 7.772, 9.613], [7.752, 10.461, 7.9], [8.853, 10.409, 10.575], [9.621, 6.307, 2.817], [0.201, 1.706, 1.571], [1.687, 8.256, 4.69], [4.524, 7.348, 1.115], [1.64, 10.473, 6.231], [1.184, 10.671, 3.191], [0.379, 3.882, 2.783], [0.502, 1.722, 5.213], [0.856, 10.637, 10.113], [8.58, 4.003, 2.129], [2.311, 8.914, 8.032], [2.679, 2.25, 3.346], [6.542, 9.192, 3.657], [8.299, 5.541, 5.344], [3.597, 4.792, 2.911], [10.374, 9.756, 8.21], [0.84, 5.715, 7.601], [10.254, 3.944, 6.126], [4.304, 6.912, 8.449], [8.178, 0.763, 2.351], [10.389, 1.454, 7.98], [2.894, 6.077, 10.302], [5.902, 2.22, 1.305], [6.014, 1.606, 4.26], [5.318, 3.402, 6.921], [9.934, 7.911, 5.641], [7.171, 8.518, 6.109], [0.407, 9.111, 1.123], [8.802, 2.654, 10.385], [0.849, 7.57, 9.851], [4.707, 4.633, 0.406], [6.316, 5.097, 8.763], [7.126, 6.755, 2.675], [5.793, 10.134, 0.941], [3.853, 10.091, 4.583], [1.454, 6.956, 2.534], [3.123, 6.912, 6.38], [5.065, 10.748, 7.067], [4.105, 0.087, 9.414], [7.903, 2.529, 7.293], [6.914, 5.662, 0.423], [3.197, 10.029, 1.196], [2.26, 1.795, 8.263], [3.077, 4.489, 5.679], [8.825, 2.626, 4.314], [9.167, 7.624, 8.308], [2.812, 1.882, 0.777], [8.729, 5.157, 8.015], [1.262, 3.859, 0.417], [5.933, 5.85, 6.021], [0.278, 5.878, 4.818], [8.775, 7.75, 0.373], [8.91, 0.087, 5.558], [2.968, 4.426, 8.374], [9.49, 9.268, 3.185], [4.524, 2.611, 9.694], [4.806, 7.054, 3.856], [6.604, 1.138, 9.648], [3.351, 1.867, 5.977], [9.412, 5.356, 0.025]], "Y": [[7.844, 9.547, 1.674], [6.534, 3.355, 10.394], [2.499, 6.123, 4.279], [5.962, 9.829, 8.951], [6.433, 10.636, 5.357], [2.165, 7.721, 0.786], [9.978, 0.552, 3.515], [1.533, 3.44, 6.832], [4.636, 9.077, 2.649], [4.387, 3.197, 4.41]]}}, "structure_relaxed_by_dft": {"cubic_cell_side_angstrom": 10.796, "positions_angstrom": {"Al": [[1.701, 2.905, 2.009], [8.407, 6.079, 1.478]], "Hf": [[2.225, 0.717, 4.618], [5.237, 5.543, 2.248], [8.928, 9.179, 6.801], [9.476, 2.025, 6.17], [6.748, 7.099, 4.585], [5.109, 6.396, 10.143], [4.588, 0.845, 0.334], [1.176, 0.084, 8.177], [9.953, 6.092, 6.59], [7.162, 2.427, 2.871], [2.945, 8.899, 6.081], [3.029, 3.855, 10.274], [4.253, 1.577, 7.792], [2.131, 6.836, 8.466], [10.201, 8.888, 10.163], [10.027, 3.56, 0.749], [10.777, 7.836, 3.589], [9.75, 4.555, 3.908], [8.569, 0.903, 9.105], [4.34, 5.326, 7.09], [7.17, 4.355, 6.835], [8.149, 6.398, 9.507], [1.402, 0.094, 1.199]], "O": [[6.123, 4.175, 3.418], [6.563, 7.714, 9.553], [7.589, 10.409, 7.766], [8.742, 10.329, 10.53], [9.616, 6.325, 2.782], [0.203, 1.714, 1.575], [1.744, 8.252, 4.692], [4.533, 7.306, 1.095], [1.632, 10.434, 6.253], [1.136, 10.55, 3.207], [0.408, 3.881, 2.783], [0.5, 1.724, 5.176], [0.913, 10.518, 10.101], [8.537, 4.041, 2.101], [2.186, 8.845, 8.02], [2.678, 2.177, 3.318], [6.504, 9.112, 3.653], [8.26, 5.562, 5.274], [3.532, 4.702, 2.858], [10.137, 9.937, 8.275], [0.793, 5.646, 7.585], [10.171, 3.968, 6.053], [4.284, 6.975, 8.421], [8.12, 0.764, 2.313], [10.396, 1.564, 7.929], [2.899, 6.026, 10.256], [5.881, 2.216, 1.279], [5.994, 1.576, 4.255], [5.29, 3.334, 6.845], [9.937, 7.933, 5.601], [7.157, 8.416, 6.077], [0.385, 9.061, 1.182], [8.785, 2.569, 10.309], [0.813, 7.504, 9.824], [4.708, 4.582, 0.392], [6.154, 5.038, 8.632], [7.09, 6.68, 2.619], [5.764, 10.058, 0.903], [3.847, 10.056, 4.559], [1.533, 6.968, 2.515], [3.087, 6.871, 6.394], [4.887, 10.546, 7.018], [4.046, 0.072, 9.374], [7.874, 2.506, 7.302], [6.917, 5.596, 0.354], [3.204, 10.032, 1.238], [2.253, 1.816, 8.279], [3.07, 4.47, 5.665], [8.764, 2.636, 4.279], [9.211, 7.611, 8.24], [2.808, 1.926, 0.765], [8.623, 5.164, 7.944], [1.246, 3.864, 0.401], [5.884, 5.776, 5.928], [0.294, 5.899, 4.786], [8.765, 7.687, 0.377], [8.879, 0.104, 5.547], [2.952, 4.437, 8.33], [9.399, 9.235, 3.194], [4.515, 2.583, 9.617], [4.766, 6.976, 3.818], [6.557, 1.098, 9.559], [3.3, 1.854, 5.969], [9.409, 5.308, 10.783]], "Y": [[7.79, 9.465, 1.669], [6.535, 3.297, 10.272], [2.506, 6.106, 4.273], [5.893, 9.732, 8.933], [6.37, 10.541, 5.365], [2.188, 7.709, 0.751], [9.897, 0.56, 3.5], [1.515, 3.422, 6.805], [4.601, 9.001, 2.659], [4.365, 3.162, 4.422]]}}, "run_times": ["melt and quench on the learned potential PET-MAD-S 1.6 (with VASP's single points, to correct its pressure), 6 runs (99 to 102 atoms): 6,917 to 8,078 s each on 4 vCPUs (AMD EPYC).", "r²SCAN+rVV10 relaxation in VASP, 6 runs (99 to 102 atoms): 327 to 789 s each on 16 vCPUs (AMD EPYC, Intel Xeon).", "r²SCAN response to a field in VASP, 4 runs (99 to 102 atoms): 877 to 1,920 s each on 16 vCPUs (AMD EPYC, Intel Xeon).", "r²SCAN+rVV10 force constants in VASP, 4 runs (99 to 102 atoms): 522 to 678 s each on 16 vCPUs (AMD EPYC).", "r²SCAN+rVV10 elastic constants in VASP, 5 runs (99 to 102 atoms): 1,190 to 2,556 s each on 16 vCPUs (AMD EPYC).", "HSE06 levels in VASP, 4 runs (99 to 102 atoms): 179 to 480 s each on 16 vCPUs (AMD EPYC, Intel Xeon).", "r²SCAN optical spectrum in VASP, 4 runs (99 to 102 atoms): 712 to 862 s each on 16 vCPUs (AMD EPYC, Intel Xeon).", "r²SCAN+rVV10 elastic constants in VASP, with no result: 1,196 s on 16 vCPUs (AMD EPYC)."]}